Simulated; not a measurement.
{"formula": "CsNaP3", "space_group": "Fmmm", "property": "effective masses", "method": {"name": "r²SCAN+rVV10 without spin–orbit coupling or phonons, as the bare bands' conductivity masses, averaged over each edge's carriers at 300 K", "program": "The DFT code and BoltzTraP2 26.3.1"}, "notes": ["A carrier's mass is the harmonic mean over directions.", "The distance to the next band is the least at one k-point, among the states within 0.1 eV of the edge.", "Coordinates of k are in the reciprocal axes of the conventional cell."], "caution": "Some of these results are doubtful; see the notes after them.", "structure": {"cell": {"a": 7.841, "b": 8.994, "c": 16.05}, "sites": [["Cs", "8f", 0.25, 0.25, 0.25], ["Na", "8h", 0, 0.2434, 0], ["P", "8i", 0, 0, 0.3701], ["P", "16n", 0.2427, 0, 0.4328]], "relaxed_in": "r²SCAN+rVV10", "starting_structure": "a calculated one from the Open Quantum Materials Database"}, "values": {"electron_mass_mₑ": 0.47, "electron_masses_by_direction_mₑ": {"along a": 0.22, "along b": 0.77, "along c": 1.7}, "electron_density_of_states_mass_mₑ": 0.64, "effective_density_of_conduction_states_at_300_K_per_cm3": 1.3e+19, "conduction_bottom_at": "Γ", "distance_to_the_next_conduction_band_eV": 0.76, "hole_mass_mₑ": 0.58, "hole_masses_by_direction_mₑ": {"along a": 0.46, "along b": 0.48, "along c": 1.1}, "hole_density_of_states_mass_mₑ": 0.59, "effective_density_of_valence_states_at_300_K_per_cm3": 1.1e+19, "valence_top_at": "zone-boundary point k = (0, 1, 0)", "distance_to_the_next_valence_band_eV": 0.89}, "ground_state": {"method": "r²SCAN+rVV10", "program": "dft", "energy_above_hull_meV_per_atom": 61, "magnetic_order": "none"}, "notes_on_the_results": {"notes": ["The gap of these bands, 0.23 eV, is well under HSE06's with spin–orbit coupling, 0.57, so a light band's mass is probably too light.", "The remaining notes are on the crystal's structure and ground state.", "In r²SCAN+rVV10, a gap as narrow as this crystal's is often half the real one, or less."], "on_the_method": {"known_error": "These bands' gap is far from HSE06's, which our tests don't cover, and a light band's mass can then be off by a factor of two or more."}}, "run_times": {"this_property": ["r²SCAN+rVV10 single point with band energies, 6 runs (10 atoms, 96 k-points): from 7 s (bands at 42 k-points) to 17 s (bands at 320 k-points) on 16 vCPUs (Intel Xeon), summing to 77 s.", "BoltzTraP2, band interpolation and Boltzmann transport (10 atoms, 3 bands, 657 irreducible k-points): 18 s on 4 vCPUs (AMD EPYC).", "Together these used 22 vCPU-minutes."]}}